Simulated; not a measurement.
{"formula": "BaTm2Te4", "space_group": "Pnma", "property": "effective masses", "method": {"name": "r²SCAN+rVV10 without spin–orbit coupling or phonons, as the bare bands' conductivity masses, averaged over each edge's carriers at 300 K", "program": "Our DFT code and BoltzTraP2 26.3.1", "known_error": "We have no test with 4f electrons in the core, and in our tests against HSE06 with spin–orbit coupling, r²SCAN's mean masses were 8% off for the electrons of 12 semiconductors and 13% off for the holes of nine, which were mostly too light."}, "notes": ["A carrier's mass is the harmonic mean over directions.", "The distance to the next band is the least at one k-point, among the states within 0.1 eV of the edge.", "Spin–orbit coupling on its heavy atoms can change the masses markedly.", "Real 4f levels, which are left out, can lie within the gap, and then take the place of a band edge.", "The remaining notes are on the crystal's structure and ground state.", "Tm is calculated as trivalent, with its 4f electrons held in the core, so their moment and levels are left out. Its PAW file is pslibrary's, regenerated with an added f projector that was set by agreement with VASP.", "Tm's empty 4f level may really lie below the conduction band, and narrow the gap.", "Without spin–orbit coupling, a narrow gap in r²SCAN+rVV10 of a compound of Sb, Te, Hg or Tl can be too wide as well as too narrow.", "With spin–orbit coupling a gap in r²SCAN+rVV10 is usually too narrow, so it needn't be nearer the real one than the gap without.", "The ground state's values with spin–orbit coupling are our DFT code's without it, plus the changes that VASP finds in r²SCAN, since our DFT code can't add it with our PAW files that hold 4f electrons in the core."], "caution": "The crystal's structure or ground state is in some doubt; see the notes after the results.", "structure": {"cell": {"a": 13.605, "b": 4.403, "c": 16.011}, "sites": [["Ba", "4c", 0.2381, 0.25, 0.1702], ["Tm", "4c", 0.0577, 0.25, 0.3903], ["Tm", "4c", 0.0815, 0.25, 0.9037], ["Te", "4c", 0.0909, 0.25, 0.5754], ["Te", "4c", 0.296, 0.25, 0.8426], ["Te", "4c", 0.3742, 0.25, 0.5286], ["Te", "4c", 0.472, 0.25, 0.2842]], "relaxed_in": "r²SCAN+rVV10", "starting_structure": "a measured one from the Crystallography Open Database"}, "values": {"electron_mass_mₑ": 0.4, "electron_masses_by_direction_mₑ": {"along b": 0.21, "along c": 0.58, "along a": 0.99}, "electron_density_of_states_mass_mₑ": 0.48, "effective_density_of_conduction_states_at_300_K_per_cm3": 8.5e+18, "conduction_bottom_at": "Γ", "distance_to_the_next_conduction_band_eV": 0.26, "hole_mass_mₑ": 0.5, "hole_masses_by_direction_mₑ": {"along a": 0.23, "along c": 0.91, "along b": 1.5}, "hole_density_of_states_mass_mₑ": 0.77, "effective_density_of_valence_states_at_300_K_per_cm3": 1.7e+19, "valence_top_at": "Γ", "distance_to_the_next_valence_band_eV": 0.07}, "ground_state": {"method": "r²SCAN+rVV10", "program": "our DFT code", "energy_above_hull_meV_per_atom": 0, "magnetic_order_without_4f_moments": "none"}, "notes_on_the_results": {"notes": ["The remaining notes are on the crystal's structure and ground state.", "The ground state's band edges weren't searched for again with spin–orbit coupling, so its gap with that may be too wide."]}, "run_times": {"this_property": ["Our DFT code, r²SCAN+rVV10 single point with band energies, 6 runs (28 atoms, 12 k-points): from 25 s (bands at 20 k-points) to 3.9 min (bands at 320 k-points) on 16 vCPUs (AMD EPYC), summing to 13 min.", "Our DFT code, r²SCAN+rVV10 single point with band energies (28 atoms, 12 k-points, bands at 1 k-point): 32 s on 4 vCPUs (AMD EPYC).", "BoltzTraP2, band interpolation and Boltzmann transport (28 atoms, 10 bands, 474 irreducible k-points): 8 s on 4 vCPUs (Intel Xeon).", "Together these used 3.6 vCPU-hours."]}}